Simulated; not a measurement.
{"formula": "La2Zn5Ge", "space_group": "Cmcm", "property": "optical response and colour of a metal", "method": {"name": "r²SCAN", "program": "dft", "known_error": "In our tests on 21 metals, its reflectance near 633 nm missed the measured one by 4 percentage points in the median, but by 19 to 28 in copper, TiN and AuAl₂, and in an earlier test by 38 in VN."}, "notes": ["The spectrum is that of independent particles, without local fields or spin–orbit coupling. The free electrons' damping isn't calculated, but taken as 0.1 eV. The transitions between bands are smeared by 0.1 eV, and their lifetimes, which would smooth peaks and dips, are left out.", "A reflectance is a flat surface's at normal incidence, and the colour is that of its mirror reflection in daylight. They and ε are means over polarisations. The film is free-standing and has that mean ε, and the sunlight is AM1.5G. The sphere is far smaller than the wavelength, and a value for a range is a mean over photon energy.", "r²SCAN misplaces the f levels of La, so the transitions from or to them are unreliable.", "The lowest plasmon is taken as the first energy at which ε₁ rises through zero with an ε₂ under 2, or under 5 if that zero is sharp. The strongest peak of energy loss can lie far higher. Over 8 eV ε₁ often grazes zero, so the plasmon can be many eV wide, and another zero could have counted. Its energy hasn't been tested against measurement."], "structure": {"cell": {"a": 4.495, "b": 16.336, "c": 8.9}, "sites": [["La", "4a", 0, 0, 0], ["La", "4c", 0, 0.206, 0.25], ["Zn", "4c", 0, 0.404, 0.25], ["Zn", "8f", 0, 0.1846, 0.6082], ["Zn", "8f", 0, 0.3475, 0.5179], ["Ge", "4c", 0, 0.5583, 0.25]], "relaxed_in": "r²SCAN", "starting_structure": "a calculated one from the Alexandria database"}, "values": {"unscreened_plasma_energy_of_free_electrons_eV": 2.83, "least_unscreened_plasma_energy_over_polarisations_eV": 2.19, "polarisation_of_plasmon_and_onset": "along a", "lowest_plasmon_eV": 13.27, "interband_onset_eV": null, "reflectance_percent": {"450 nm": 55, "550 nm": 55, "633 nm": 54, "650 nm": 54}, "permittivity_at_633_nm": {"ε1": 1.2, "ε2": 24}, "interband_ε2": {"0.5 eV": 71, "0.75 eV": 39, "1 eV": 29, "1.25 eV": 25, "1.5 eV": 25, "2 eV": 23, "3 eV": 14, "5 eV": 8.3}, "colour_CIELAB": {"L*": 79, "a*": 0, "b*": 0, "C*": 0}, "sunlight_absorbed_by_an_opaque_piece_percent": 43, "daylight_through_a_10_nm_film_percent": 21, "width_of_hyperbolic_range_eV": 0.0, "absorption_of_a_small_sphere_in_water_um2_per_um3": {"400 to 700 nm": 14, "700 to 1350 nm": 5.3}, "mean_interband_ε2_from_800_to_2500_nm": 34}, "ground_state": {"method": "r²SCAN", "program": "dft", "energy_above_hull_meV_per_atom": 0, "magnetic_order": "none"}, "notes_on_the_results": {"notes": ["The free electrons' plasma energy is 2.83 eV (3.4 along a, 2.2 along b and 2.8 along c). The plasmon is given for light polarised along a, where the crystal conducts best. That polarisation's ε₁ first rises through zero at 1.07 eV, but with an ε₂ of 21 that is too damped to count as a plasmon. The lowest zero that is sharp, or has little loss, is the plasmon at 13.27 eV.", "For light polarised along a, the ε₂ of the transitions between bands is already over 1 at 0.3 eV, the lowest energy that is looked at, so no onset is given. A clear window, in which it stays under 1 just above the plasmon, is looked for only where the plasmon lies under 5 eV.", "At 633 nm, by axis, ε is 4.1 + 20i along a, −4.6 + 34i along b and 4.1 + 17i along c. Depending on the polarisation, it reflects 51% along a, 64% along b and 47% along c, a contrast of 17 points.", "The absorption of a small sphere of it in water has no strong, clear peak between 0.5 and 5 eV, but rises to 66 μm² per μm³ by 5 eV. The sphere's plasmon needs ε₁ near −3.5 and a small ε₂.", "From 0.3 eV, the lowest energy that is looked at, to 1.33 eV, ε₁ is negative for one polarisation and positive for another, and that is the widest of several such stretches. But to count as hyperbolic it has to be larger in size than ε₂ in both, and no such range is 0.05 eV wide. Within that stretch it comes nearest at 0.97 eV, where ε is −4.2 + 22i along a, 6.3 + 35i along b and −1.2 + 33i along c."]}, "run_times": {"this_property": ["r²SCAN single point with independent-particle optics (16 atoms, 192 k-points, 96-point k-mesh for the optics, 240 bands, k·p interpolation between the k-points): 67 s on 16 vCPUs (Intel Xeon)."]}}